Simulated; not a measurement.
{"formula": "Mn3NiPt4", "space_group": "I4/mmm", "property": "magnetic ground state among collinear orders", "method": {"name": "r²SCAN", "program": "dft", "known_error": "On metals of V to Ni other than oxides and halides in our tests, it told rightly whether a magnet has a net moment or is an antiferromagnet in 82 of 96, made strong magnets' net moments 14% too large on average, and gave moments to 13 of 22 that have no magnetic order. Its competing phases and elements may have used any of our builds. Put on one zero, their energies agreed within 0.13 meV per atom in nine of ten, but about one magnetic run in fifty ended in another state."}, "notes": ["The moments are spins alone, and a site's is that within a sphere whose radius is about 0.4 of its atom's shortest bond.", "A label such as Mn1 counts that element's sites, in the structure's order.", "The values with spin–orbit coupling rest on a further run, with no atom moved and the spins started along c. All the others leave it out.", "Plain r²SCAN's moments in the antiferromagnetic metals that we tested were about right where the measured ones are large, but 1 to 2 μB too high where those are about 2 μB or less. Plain r²SCAN also gives moments, small or large, to many metals that have no magnetic order.", "r²SCAN's large moments on Mn made several metals' volumes over 5% too large in our tests."], "caution": "Some of these results are doubtful; see the notes after them.", "structure": {"cell": {"a": 3.935, "c": 14.744}, "sites": [["Mn", "2a", 0, 0, 0], ["Mn", "4e", 0, 0, 0.2506], ["Ni", "2b", 0, 0, 0.5], ["Pt", "8g", 0, 0.5, 0.1234]], "relaxed_in": "r²SCAN", "starting_structure": "a calculated one from the Alexandria database"}, "values": {"magnetic_order": "antiferromagnetic", "kind_of_order_is_decided_in_this_method": true, "net_moment_μB_per_formula_unit": 0.0, "site_moments_μB": {"Mn1": [4.02, -4.02], "Mn2": [3.97, -3.97], "Ni": [1.07, -1.07], "Pt": [0.17, -0.17]}, "with_spin_orbit": {"sizes_of_spin_moments_μB": {"Mn": 3.97, "Ni": 1.06, "Pt": 0.16}}, "without_it_on_the_same_k_points": {"sizes_of_spin_moments_μB": {"Mn": 3.99, "Ni": 1.07, "Pt": 0.16}}, "list_of_orders": [{"order": "the ground state's order (spins opposed in all of the Mn2–Mn2 pairs at 2.85 Å, none of the Mn1–Mn2 pairs at 3.56 Å and none of the Mn1–Mn1 pairs at 4.03 Å)", "energy_meV_per_magnetic_atom": -147}, {"order": "spins opposed in half of the Mn2–Mn2 pairs at 2.85 Å, none of the Mn1–Mn2 pairs at 3.56 Å and all of the Mn1–Mn1 pairs at 4.03 Å", "energy_meV_per_magnetic_atom": -93}, {"order": "spins opposed in all of the Mn2–Mn2 pairs at 2.85 Å, half of the Mn1–Mn2 pairs at 3.56 Å and none of the Mn1–Mn1 pairs at 4.03 Å", "energy_meV_per_magnetic_atom": -86}, {"order": "parallel spins", "energy_meV_per_magnetic_atom": 0}]}, "ground_state": {"method": "r²SCAN", "program": "dft", "energy_above_hull_meV_per_atom": 0}, "notes_on_the_results": {"notes": ["By their coarse meshes of k-points, the list's energies can be several meV off.", "Spins are opposed in all of the Mn2–Mn2 pairs at 2.78 Å and in all of the Mn2–Ni pairs at 3.68 Å.", "This is the lowest state found from ten collinear starts. The list's distances and energies, per Mn or Ni atom, are from rougher runs with fewer k-points, on the structure relaxed from parallel spins. With the two compared states relaxed and with the full k-points, this state lies 170 meV per Mn or Ni atom below parallel spins. The list leaves out further states, from −66 up."]}}